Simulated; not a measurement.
{"formula": "Zr3TiZn4", "space_group": "P4/mmm", "property": "orbital make-up of the electronic states", "method": {"name": "r²SCAN, with Löwdin's projections of the states", "program": "our DFT code", "known_error": "In our tests on 61 crystals, our DFT code and VASP agreed within 0.05 eV on a centre and 1 point on a share nine times in ten, but another choice of orbitals often changes a share by 10 to 60% of itself, and typically moves a centre by 0.1 eV, or by 0.3 for an early metal's d and 0.7 for a metal's p."}, "notes": ["Our DFT code projects the states on free atoms' orbitals, made orthogonal by Löwdin's method, and our own script averages over energy, so counts and shares are approximate.", "A shell's centre is the mean energy of the middle 80% of its filled states, over all its element's atoms, and its marks are the means around their 10% and 90% points. Its count includes its share of the bonds, so a formally empty shell has one too.", "In our tests against measurement (in arXiv:1505.05245 and arXiv:2007.11150), r²SCAN put the d states of Zn and Cd 1.6 to 3.2 eV too high.", "Energies are from the Fermi level, and states are counted down to −17 eV. A shell may have gaps between its marks, so its centre is a mean and needn't be a level. Weight in a distant band can pull a mark far out, and the centre too.", "Densities of states are of both spins, and are converged to about 5%, except beside narrow peaks and in dips. Those at the Fermi level are averaged over about 0.1 eV, so beside a steep edge they take in its tail.", "The rest of the states lies in shells that aren't named, such as most elements' outer s, or in no orbital, as between the atoms. Most metals' empty p shells aren't projected on, so their neighbours' counts and shares take in part of that weight."], "caution": "The crystal's structure or ground state is in some doubt; see the notes after the results.", "structure": {"cell": {"a": 3.271, "c": 13.136}, "sites": [["Zr", "1a", 0, 0, 0], ["Zr", "2g", 0, 0, 0.258], ["Ti", "1b", 0, 0, 0.5], ["Zn", "2h", 0.5, 0.5, 0.129], ["Zn", "2h", 0.5, 0.5, 0.3909]], "relaxed_in": "r²SCAN", "starting_structure": "a calculated one from the Alexandria database"}, "values": {"filled_shells": {"Zr 4d": {"electrons_per_atom": 3.5, "centre_eV": -1.71, "lower_mark_eV": -5.0, "upper_mark_eV": -0.4}, "Ti 3d": {"electrons_per_atom": 3.2, "centre_eV": -1.41, "lower_mark_eV": -4.5, "upper_mark_eV": -0.3}, "Zn 3d": {"electrons_per_atom": 9.9, "centre_eV": -7.3, "lower_mark_eV": -7.5, "upper_mark_eV": -7.1}}, "states_at_the_fermi_level_per_eV_per_atom": 0.19, "mean_states_per_eV_per_atom_in_ranges_from_the_fermi_level": {"−1.5 to 0 eV": 0.78, "−0.3 to 0 eV": 0.41, "0 to 0.3 eV": 0.3, "0 to 1.5 eV": 0.75}, "shares_at_the_fermi_level_percent": {"Zr 4d": 57, "Ti 3d": 22, "Zn 3d": 1, "the rest": 20}, "states_at_the_fermi_level_per_eV_per_atom_of_its_element": {"Zr 4d": 0.29, "Ti 3d": 0.34, "Zn 3d": 0.004}}, "ground_state": {"method": "r²SCAN", "program": "our DFT code", "energy_above_hull_meV_per_atom": 14, "magnetic_order": "antiferromagnetic", "kind_of_order_is_decided_in_this_method": false}, "notes_on_the_results": {"notes": ["Within 1.5 eV of the Fermi level the density of states, per eV and atom and averaged over about 0.1 eV, is highest (1.28) at −0.55 eV. It stays above half of that from −1.03 to −0.23 eV. Within 1.5 eV of the Fermi level it is lowest (0.17) at +0.05 eV.", "The remaining notes are on the crystal's structure and ground state.", "The magnetic order is undecided, since the lowest states are too close to rank with confidence. Only some starts reach its moments, and DFT often gives such a metal moments that the real one lacks, so this one's may not be real."]}, "run_times": {"this_property": ["Our DFT code, r²SCAN single point with density of states (16 atoms, 396 k-points, 2,420-point k-mesh for the density of states, spin-polarised): 1.8 min on 16 vCPUs (AMD EPYC)."]}}